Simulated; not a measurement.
{"formula": "TiMo2Se2S4", "space_group": "P3m1", "property": "electric field gradients and quadrupole couplings", "method": {"name": "r²SCAN+rVV10", "program": "dft", "known_error": "In our tests on 74 crystals, 83 quadrupole couplings of various elements lay typically 10% from the measured ones, and within 25% four times in five, though small ones can be far off."}, "notes": ["The gradients are for atoms at rest. Vzz is the tensor's principal value of largest size. A coupling is the size of eQVzz/h, for the isotope's tabulated quadrupole moment Q (Stone, IAEA, INDC(NDS)-0833, 2021). A site's number counts its element's sites in the structure's order."], "caution": "The crystal's structure or ground state is in some doubt; see the notes after the results.", "values": {"sites": {"Ti": {"Vzz_1e21_V_per_m2": -5.45, "asymmetry": 0.0, "Vzz_axis": "along c", "isotope": "49Ti", "quadrupole_coupling_size_MHz": 32.6, "highest_NQR_line_MHz": 6.98}, "Mo1": {"Vzz_1e21_V_per_m2": -8.57, "asymmetry": 0.0, "isotope": "95Mo", "quadrupole_coupling_size_MHz": 4.56, "highest_NQR_line_MHz": 1.37}, "Mo2": {"Vzz_1e21_V_per_m2": -8.66, "asymmetry": 0.0, "isotope": "95Mo", "quadrupole_coupling_size_MHz": 4.6, "highest_NQR_line_MHz": 1.38}, "Se1": {"Vzz_1e21_V_per_m2": -6.58, "asymmetry": 0.0}, "Se2": {"Vzz_1e21_V_per_m2": -6.37, "asymmetry": 0.0}, "S1": {"Vzz_1e21_V_per_m2": -5.94, "asymmetry": 0.0, "isotope": "33S", "quadrupole_coupling_size_MHz": 9.97, "highest_NQR_line_MHz": 4.99}, "S2": {"Vzz_1e21_V_per_m2": -5.86, "asymmetry": 0.0, "isotope": "33S", "quadrupole_coupling_size_MHz": 9.84, "highest_NQR_line_MHz": 4.92}, "S3": {"Vzz_1e21_V_per_m2": -6.03, "asymmetry": 0.0, "isotope": "33S", "quadrupole_coupling_size_MHz": 10.1, "highest_NQR_line_MHz": 5.06}, "S4": {"Vzz_1e21_V_per_m2": -5.96, "asymmetry": 0.0, "isotope": "33S", "quadrupole_coupling_size_MHz": 9.99, "highest_NQR_line_MHz": 5.0}}}, "structure": {"cell": {"a": 3.261, "c": 19.383}, "sites": [["Ti", "1a", 0, 0, 0], ["Mo", "1a", 0, 0, 0.3546], ["Mo", "1b", "1/3", "2/3", 0.6716], ["Se", "1b", "1/3", "2/3", 0.0856], ["Se", "1b", "1/3", "2/3", 0.9144], ["S", "1a", 0, 0, 0.5928], ["S", "1a", 0, 0, 0.7505], ["S", "1b", "1/3", "2/3", 0.2758], ["S", "1b", "1/3", "2/3", 0.4335]], "relaxed_in": "r²SCAN+rVV10", "starting_structure": "a calculated one from the Alexandria database"}, "ground_state": {"method": "r²SCAN+rVV10", "program": "dft", "energy_above_hull_meV_per_atom": 106, "magnetic_order": "none"}, "notes_on_the_results": {"notes": ["At Mo1, Mo2, Se1, Se2, S1, S2, S3 and S4, a coarser mesh of k-points may change the gradient by up to a quarter, or by 0.04 × 10²¹ V/m² where it is small.", "The remaining notes are on the crystal's structure and ground state.", "The ground state's bands, in r²SCAN+rVV10, touch or overlap only slightly, and that functional can close a real gap."]}, "run_times": {"this_property": ["r²SCAN+rVV10 single point with electric field gradients, 2 runs (9 atoms): 24 s (1,452 k-points) and 28 s (3,125 k-points) on 16 vCPUs (AMD EPYC)."]}}